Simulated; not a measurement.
{"formula": "Sm(IO3)3", "space_group": "P2_1/c", "property": "doping limits", "method": {"name": "r²SCAN supercells of the charged native defects, at one k-point, corrected for their size, and set against HSE06's band edges", "program": "VASP 6.6.1, with our DFT code for the band edges and the permittivity, and pydefect 0.10.1 for the correction", "known_error": "Where two crystals' limits differed by 0.75 eV or more, the one with the lower value had reached the higher measured carrier density in 26 of 26 p-type pairs, mostly against three oxides, and 36 of 47 n-type ones, and in wide gaps the limits can be too hopeful by 0.7 eV or more."}, "notes": ["The limits are from vacancies of Sm, I and O; the vacancy of a whole IO₃ ion; interstitial Sm, I and O; the antisites O on Sm, O on I, Sm on O, I on O, I on Sm and Sm on I. Of the sites of O, only three were calculated. Net charges are in brackets, with any spin. With its electrons paired, each is taken at its usual charges, or, if it has none, at growing charges of both signs, up to one that is too great for it, and beyond 4 only as far as its ions' full charges lead. Unpaired electrons are tried where one of those states has a level for them. A listed state needn't be the defect's stable one anywhere in the gap, and at a high charge may include carriers that the host traps beside it. No molecular ion was calculated as an interstitial. The supercell has 104 atoms, and its images lie 11.2 Å apart. There, at one mean-value k-point, away from Γ, VASP relaxed 149 defect structures with PBEsol, and then, with r²SCAN, each defect's best at each charge that it held. A relaxation stops, often at its first step in the second functional, once it is predicted to gain under 4 meV more in the first or 8 meV in the second, and that gain is counted. One that runs out of steps may have up to 50 meV left. The size correction (after Kumagai and Oba) uses a static permittivity of 7.9 to 9.7 by axis.", "A limit is the Fermi level at which the first of these native defects costs nothing, and says nothing of whether a dopant dissolves or is shallow. The growth may be as rich in I as the element is at 0 K, and isn't limited by the hot gas.", "The remaining notes are on the crystal's structure and ground state.", "Sm is calculated as trivalent, with its 4f electrons held in the core, so their moment and levels are left out. Its PAW file is pslibrary's, regenerated with an added f projector that was set by agreement with VASP.", "Sm's empty 4f level may really lie below the conduction band, and narrow the gap.", "The gap in r²SCAN is usually too narrow, unless a real 4f level lies inside it.", "The ground state's values with spin–orbit coupling are our DFT code's without it, plus the changes that VASP finds in r²SCAN, since our DFT code can't add it with our PAW files that hold 4f electrons in the core."], "structure": {"cell": {"a": 7.205, "b": 8.596, "c": 13.499, "beta": 99.6}, "sites": [["Sm", "4e", 0.1736, 0.2433, 0.1444], ["I", "4e", 0.1692, 0.7061, 0.112], ["I", "4e", 0.2681, 0.0223, 0.8904], ["I", "4e", 0.3282, 0.544, 0.8578], ["O", "4e", 0.0224, 0.5232, 0.3873], ["O", "4e", 0.0283, 0.1691, 0.4864], ["O", "4e", 0.1478, 0.6919, 0.825], ["O", "4e", 0.1586, 0.5274, 0.1824], ["O", "4e", 0.233, 0.2086, 0.8256], ["O", "4e", 0.3207, 0.0792, 0.0205], ["O", "4e", 0.338, 0.0285, 0.2327], ["O", "4e", 0.3627, 0.6641, 0.0466], ["O", "4e", 0.4745, 0.1727, 0.6354]], "relaxed_in": "r²SCAN", "starting_structure": "a calculated one from the Materials Project"}, "values": {"host_band_gap_eV": 4.99, "p_type_limit_above_valence_band_eV": null, "n_type_limit_below_conduction_band_eV": null, "growth_for_these_limits": "the one that needs the least gas"}, "ground_state": {"method": "r²SCAN", "program": "our DFT code", "energy_above_hull_meV_per_atom": 6, "magnetic_order_without_4f_moments": "none"}, "notes_on_the_results": {"notes": ["Aligned by the mean electrostatic potential, HSE06's valence-band top lies 0.60 eV below r²SCAN's, and its conduction-band bottom 0.37 eV above r²SCAN's, whose gap is 4.03 eV with the supercell's settings. These values leave out spin–orbit coupling, which narrows the ground state's gap by 0.04 eV. The 4f electrons of Sm are held in the core, so any band edge, level or trapping that they would bring is left out. HSE06 can make a gap this wide too narrow, and both limits too hopeful. In our tests the limits were up to 0.7 eV too hopeful in main-group oxides and nitrides, and the gaps fell shortest in salts, while those of titanates and a tantalate were about right. The chemical potentials are bounded by the crystal's competing phases, calculated in our DFT code with r²SCAN at 0 K, and by O₂ at 1000 K and 1 bar, with free energies from CODATA and the NIST-JANAF tables. Any lower form of its own formula is ignored.", "p-type limit: not settled, since the whole cell rearranged around one form of Sm on O (3+) and one form of Sm on O (5+), which might pin first. The structures that did settle put it at 1.27 eV or more, counted from the valence-band top into the gap. With the Fermi level at that value, the O vacancy (2+) costs nothing. This is with chemical potentials, counted from the elements at 0 K, of −9.16 eV for Sm, 0.00 eV for I and −0.50 eV for O, in equilibrium with elemental I and solid Sm₃IO₈ (structure by analogy). By these energies the crystal can't form from O₂ at 1000 K and 1 bar (−1.10 eV for O), so the growth that needs the least of that gas is taken, whether or not it is the best. For p-type doping it is usually the worst. The limit depends on how stable solid Sm₃IO₈ really is, for which only a predicted structure was used.", "In that growth, with the Fermi level at the valence-band top, the formation energies, in the order in which the donors would pin it, are −2.54 eV for the O vacancy (2+), −1.17 eV for the IO₃ vacancy (+), −2.49 eV for Sm on O (3+), −3.86 eV for Sm on O (5+), −2.85 eV for Sm on O (4+, spin 1/2), −2.48 eV for I on O (4+, spin 1/2), −1.83 eV for I on O (3+), −2.99 eV for I on O (5+), −2.92 eV for interstitial I (5+), −1.71 eV for interstitial Sm (3+), −3.03 eV for I on O (6+, spin 1/2), −1.92 eV for interstitial I (4+, spin 1/2), −3.35 eV for I on O (7+), −0.29 eV for the O vacancy (+, spin 1/2), −0.50 eV for I on O (2+, spin 1/2), −0.09 eV for I on Sm (2+), 0.07 eV for I on O (+), 0.33 eV for Sm on O (2+, spin 1/2), 0.68 eV for interstitial Sm (2+, spin 1/2), 2.87 eV for O on I (2+, spin 1/2), 1.62 eV for I on Sm (+, spin 1/2), 2.31 eV for Sm on O (+), 4.04 eV for O on I (+) and 5.95 eV for O on Sm (+). For a lower form of interstitial Sm (3+), O on Sm (3+), O on I (3+), a lower form of I on O (5+) and a lower form of I on O (7+) there is only a rough estimate from PBEsol, by which each would pin the Fermi level later. Around the O vacancy (2+), one I atom nearby moves 1.0 Å away from the site, and then has 3 O at 1.78 to 1.94 Å, while one other I atom moves 0.5 Å.", "n-type limit: not settled, since a calculation gave no energy for the I vacancy (5−), which might pin first. The structures that did settle put it at 1.28 eV or more, counted from the conduction-band bottom into the gap. With the Fermi level at that value, interstitial O (2−) costs nothing. This is in the same growth. The limit depends on how stable solid Sm₃IO₈ really is, for which only a predicted structure was used.", "In that growth, with the Fermi level at the conduction-band bottom, the formation energies, in the order in which the acceptors would pin it, are −2.57 eV for interstitial O (2−), −3.06 eV for the Sm vacancy (3−), −1.39 eV for Sm on I (2−), −2.01 eV for I on O (3−), −1.71 eV for O on I (3−), −1.60 eV for O on Sm (4−, spin 1/2), −0.72 eV for O on I (2−, spin 1/2), −1.05 eV for O on Sm (3−), −0.53 eV for I on O (2−, spin 1/2), −0.19 eV for interstitial O (−, spin 1/2), 0.12 eV for the Sm vacancy (2−, spin 1/2), 0.09 eV for I on O (−), 0.36 eV for O on Sm (2−, spin 1/2), 1.17 eV for Sm on I (−, spin 1/2), 2.06 eV for O on I (−, spin 1), 3.73 eV for Sm on O (−) and 3.77 eV for O on Sm (−). For O on Sm (5−), O on I (5−), O on I (7−), a lower form of Sm on O (−) and Sm on O (3−) there is only a rough estimate from PBEsol, by which each would pin the Fermi level later. Interstitial O (2−) has 2 I at 2.15 Å and 2 O at 2.49 to 2.56 Å, and 2 O atoms have moved 0.7 to 0.8 Å away from it.", "One of the runs for each of O on Sm (3−), O on Sm (5−), O on I (5−) and O on I (7−) gave no usable energy, so a cheaper form may have been missed.", "The remaining notes are on the crystal's structure and ground state.", "The crystal lies 6 meV per atom above another structure of this formula, one built by analogy with a form of PrI₃O₉, in space group P2_1/c too but with its atoms arranged differently."]}, "run_times": {"this_property": ["Our DFT code, r²SCAN single point (52 atoms, 18 k-points): 10 s on 16 vCPUs (AMD EPYC).", "Our DFT code, HSE06 single point with band energies (52 atoms, 8 k-points, bands at 1 k-point): 6.9 min on 32 vCPUs (Intel Xeon).", "Our DFT code, r²SCAN single point with band energies (52 atoms, 24 k-points, bands at 4 k-points): 12 s on 16 vCPUs (AMD EPYC).", "Our DFT code, r²SCAN DFPT Γ-point phonons, permittivity and Born charges with their ground state (52 atoms, 18 k-points): 83 min on 16 vCPUs (AMD EPYC).", "pydefect, finite-size charge corrections, 185 runs: 1 to 4 s each on 4 vCPUs, summing to 6.2 min.", "Our DFT code, r²SCAN DFPT permittivity and Born charges with their ground state (52 atoms, 18 k-points): 23 min on 16 vCPUs (Intel Xeon).", "Our DFT code, RPA@r²SCAN dielectric matrix at one q-point with its ground state (52 atoms, 2 k-points, 3,439 empty bands, 100 eV screening cutoff): 10 min on 16 vCPUs (Intel Xeon).", "Our DFT code, DD-RSH-CAM single point (52 atoms, 8 k-points): 7.2 min on 32 vCPUs (Intel Xeon).", "Our DFT code, DD-RSH-CAM's screened stand-in single point with band energies (52 atoms, 8 k-points, bands at 1 k-point): 5.8 min on 32 vCPUs (Intel Xeon).", "Its runs, timed or not, include those on the perfect crystal, and any on an element, but not those behind its hull of competing phases."]}}